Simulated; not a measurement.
{"fragment": "SiH3Cl", "formula": "SiH3Cl", "covered_by": "Si*, 12 in the cell, or 7.6 a nm²", "face": "IrSi(011)", "about": "Part of a network of reactions for the thermal atomic layer deposition of IrSi on itself. The slab was cut from the crystal at rev-vdW-DF2's lattice (a = 5.556, b = 3.295, c = 6.265 Å), and is 7.4 Å thick, with its lowest 50% of atoms held and Si outermost. In rev-vdW-DF2 it had the lowest surface energy, by only 1 to 3%, of 38 endings of 9 low-index faces that aren't polar, each in its smallest cell, at chemical potentials midway between those of the film's equilibria with its two neighbouring solids. In rev-vdW-DF2's tests of this slab with Cl, CO and an adatom, a finer k-mesh than the energies' moved an energy of adsorption by up to 0.03 eV (1.6%), and more held layers by 0.07 eV (4.1%), where the percentages are of those energies' mean size.", "method": "Plane-wave PAW DFT in our DFT code. rev-vdW-DF2 made the structures and vibrations, from starts that learned potentials proposed, and r²SCAN+rVV10, optB88-vdW and RPBE are single points on those structures. optB88-vdW is close kin to rev-vdW-DF2, so their agreement shows little. RPBE has no dispersion, so it binds large fragments too weakly, to the slab and to each other. A star marks what is adsorbed. Energies are electronic, with no zero-point energy unless they say so. PET-MAD ran with D3 dispersion. The slab is Ir48Si48, with its lowest 48 atoms held, in a cell of 1.57 nm² by 27.5 Å, with a dipole correction. Its k-mesh is 2×2 shifted for structures and 2×2 shifted for energies, which are extrapolated from a Gaussian smearing of 0.2 eV. Each energy had a search for lower electronic states. rev-vdW-DF2's also tested for a magnet, and the other methods have spin only where it found one. In a bond or a structure the slab's atoms are marked (s) and the layer's (l), and z is from the slab's highest atom under the layer alone. Atoms count as bonded within 1.22 times the sum of their covalent radii plus 0.1 Å, and hollows of different stacking aren't told apart. Wavenumbers are with the slab held still, so by the reduced mass the stretch of a bond to one of its atoms is too low, by up to about half where that atom is much the lighter. The layer is held still too, so the stretch of a heavy atom's bond to one of its light atoms can be several times too low. The layer serves as the surface. Its atoms stay near their places in the lowest arrangement found in which all touch the slab, and none of the slab's moves by over about 1.8 Å. Each energy is taken against that layer alone. Whatever the equation names is added to the whole layer. Whether such a layer would form, or last at a process's temperature, isn't tested here.", "the_layer_alone_in_rev-vdW-DF2": {"copies_by_their_bonds": {"Si to 2 Ir and 1 Si": 8, "Si to 2 Ir": 4}, "contacts_of_bonding_length_between_copies": {"Si–Si": 12}}, "known_errors": ["Against 9 binding energies of H, O and small molecules on Ru, Rh and Ir, derived from measurements, the mean absolute error was 0.33 eV (29% of the mean size) in rev-vdW-DF2, 0.49 (43%) in r²SCAN+rVV10, 0.33 (29%) in optB88-vdW and 0.29 (25%) in RPBE. In rev-vdW-DF2, all of them were too strong. RPBE's error is mostly that of NH₃ and two alkanes, which it binds too weakly or not at all. In rev-vdW-DF2, 7 differences between them of over 0.2 eV (0.61 on average) were 25% off, and 100% had the right sign. So rev-vdW-DF2 missed our pass mark (0.2 eV and 25%, with differences under 50% off and 85% right in sign). Trends between faces are barely tested. No measured case had a halogen, a precursor or a large ligand, or was on Mo or a compound.", "That check is of clean faces. Among spectators only two values were checked, water's binding among O on Ru and CO's barrier to burning among O on Rh (with 0.44 of a layer, against the measured 0.5), and the mean absolute error was 0.18 eV (20% of the mean size) in rev-vdW-DF2, 0.33 (37%) in r²SCAN+rVV10, 0.18 (21%) in optB88-vdW and 0.27 (30%) in RPBE. These are too few for a pass.", "A lower arrangement may exist. A fragment that is no step's reactant has seldom had such a start.", "Of 161 random states and tops on covered faces, a search twice as long from another seed found one lower by over 0.1 eV for 29 (18%), by 1.12 eV at most, and only a higher one for 25. It found one for 1 of the 2 that had none.", "In 14 random cases with no spin in the narrower cells, VASP's r²SCAN+rVV10 gave the saddles' heights over their two ends within 0.008 eV of this program's on average (1.0% of their mean size), and 0.04 eV at worst."], "search": "The learned potential PET-MAD relaxed 40 starts, and then 16 changes to the lowest. The starts brought the free molecule down onto the layer, so a lower form may lie behind a barrier. Another learned potential relaxed the lowest again, with more starts. DFT relaxed 5 of the proposed structures.", "reaction": "SiH3Cl(g) → SiH3Cl*", "its_energy_eV": {"covered": {"rev-vdW-DF2": -0.4, "r²SCAN+rVV10": -0.41, "optB88-vdW": -0.45, "RPBE": 0.22, "range": "0.67 eV, 181% of their mean size (0.05 eV without RPBE)", "signs": "differ, but only by RPBE's"}, "clean": {"rev-vdW-DF2": -0.39, "r²SCAN+rVV10": -0.46, "optB88-vdW": -0.43, "RPBE": 0.2}}, "rise_from_the_clean_face_eV": {"rev-vdW-DF2": -0.01, "r²SCAN+rVV10": 0.05, "optB88-vdW": -0.02, "RPBE": 0.02, "range": "0.07 eV, of values near zero (0.07 eV without RPBE)", "signs": "too near zero to tell"}, "in_rev-vdW-DF2": {"bonded": "no bond to the slab", "bonded_on_the_clean_face": "no bond to the slab", "bonds_to_the_slab_Å": "none, and the nearest contact is 2.74 Å", "own_bonds_Å": {"Si1–H2": 1.49, "Si1–H3": 1.49, "Si1–H4": 1.49, "Si1–Cl5": 2.08}, "bader_charge_e": -0.04, "bader_charges_e": {"Si1": 2.67, "H2": -0.64, "H3": -0.64, "H4": -0.66, "Cl5": -0.77}, "work_function_eV": {"the_layer_alone": 4.72, "with_it": 4.66}, "wavenumbers_cm-1": "26 35 46 55 77 175 507 618 627 883 889 912 2139 2182 2195", "structure_Å": "Si1 0.00 0.00 3.74; H2 -1.10 0.78 4.36; H3 0.30 -1.23 4.52; H4 -0.33 -0.34 2.33; Cl5 1.70 1.20 3.72"}, "doubts": ["Some of these results are doubtful; see the notes after them."], "notes_on_the_results": {"doubts": ["In rev-vdW-DF2 4 of 5 starts of SiH3Cl* on the clean face didn't stay as they were. The lowest of those became SiH2* + Cl* + H*, 1.95 eV below the given state, which may be short-lived."]}, "run_times": ["a search for a fragment's layers with the learned potential PET-MAD (132 atoms): 5,184 s on 16 vCPUs (AMD EPYC).", "anneals by molecular dynamics, and relaxations with a learned potential, and not DFT (108 atoms): 85 s on one shared H100.", "relaxations with a learned potential, and not DFT, 2 runs (108 to 113 atoms): 2 to 13 s each on one shared H100.", "rev-vdW-DF2 relaxation of a slab in our DFT code, 9 runs (108 to 113 atoms): 117 to 873 s each on 16 vCPUs (AMD EPYC, Intel Xeon).", "rev-vdW-DF2 single point on a slab in our DFT code, with a search for lower electronic states, 4 runs (108 to 113 atoms): 28 to 1,047 s each on 16 vCPUs (AMD EPYC, Intel Xeon).", "a search for a fragment's poses with the learned potential PET-MAD (113 atoms): 292 s on 16 vCPUs (AMD EPYC).", "r²SCAN+rVV10 single point on a slab in our DFT code, with a search for lower electronic states, 2 runs (108 to 113 atoms): 169 to 236 s each on 16 vCPUs (AMD EPYC, Intel Xeon).", "optB88-vdW single point on a slab in our DFT code, with a search for lower electronic states, 2 runs (108 to 113 atoms): 53 to 82 s each on 16 vCPUs (AMD EPYC, Intel Xeon).", "RPBE single point on a slab in our DFT code, with a search for lower electronic states, 2 runs (108 to 113 atoms): 29 to 45 s each on 16 vCPUs (AMD EPYC, Intel Xeon).", "rev-vdW-DF2 force constants of an adsorbate by finite differences in our DFT code (113 atoms): 818 s on 16 vCPUs (Intel Xeon)."]}